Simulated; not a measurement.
{"subject": "Diffusion of one Hf adatom on monolayer 1T-HfS₂", "series": ["Adatoms on monolayer 1T-HfS₂, in which the adatom changes", "Hf adatoms on free-standing monolayers, in which the monolayer changes"], "substrate": "The cell has Hf₁₆S₃₂ and one adatom, in 14.53 × 14.53 Å at 60°, and is 18.4 Å high. The sheet is free-standing, with no atom held, and its unstrained r²SCAN+rVV10 lattice constant is 3.634 Å. The clean slab was relaxed in each semilocal method, also from one random shake, which found nothing lower by over 0.02 eV.", "method": {"r²SCAN+rVV10": "Plane-wave PAW in our DFT code, with a cutoff of 450 eV (the middle of a smooth one), 2 × 2 k-points centred on Γ, Gaussian smearing of 0.01 eV extrapolated to zero, and a dipole correction. Spin is collinear, with a free moment. Each site and saddle is converged to 0.03 eV/Å on DFT's own forces, and each saddle's DFT curvature along its path is negative or nearly zero, unless a doubt says otherwise. Forces had an SCF tolerance of 1e-6 eV an atom, which is looser than the default. Each energy had the default, and the program's search for lower electronic states.", "rev-vdW-DF2": "Converged in the same way at its own lattice constant (-0.1%), with a cutoff of 420 eV. Its points began at r²SCAN+rVV10's, and it had no search of its own for other sites or paths.", "PBEsol": "Converged in the same way at its own lattice constant (-1.0%), with a cutoff of 420 eV. Its points began at r²SCAN+rVV10's, and it had no search of its own for other sites or paths.", "HSE06+D3(BJ)": "Single points on r²SCAN+rVV10's structures, at 420 eV, with the search for lower electronic states. D3 has its published weights, under which its coefficients can jump along a path, so the barriers are HSE06's without it. Only each route's highest saddle was repeated.", "search": "The learned potential PET-MAD-S v1.6.0 and then PET-OMat-S v1.0.0, corrected to this case's 27 r²SCAN+rVV10 points, proposed the structures. From 8 unlike places it found 2 sites and traced 3 paths between sites. Exchange with the surface's atoms isn't covered. Every energy here is DFT's, but which sites a saddle joins, and the stability of each point in other directions, rest on that corrected potential.", "left_out": "The energies have no zero-point or thermal part, and no spin–orbit coupling. The cell is neutral, and the surface has no defects but those named."}, "known_errors": ["Against 87 measured barriers on flat faces, mostly of metals, r²SCAN+rVV10's median error is 26% (0.08 eV), more often too high than too low, which misses our mark of 20%. Between cases that share an adatom or a substrate and differ by over 0.1 eV, it has the right order in 169 of 186 pairs, with a mean error of 47% of the mean difference. The measurements have errors too, and those of different laboratories sometimes differ severalfold. Only 9 of them aren't on metals (Ge(001), Si(001), TiO2(110), graphene), and there the median error is 31% (0.09 eV), or 26% in PBEsol.", "Against 26 measured adsorption energies of metal atoms, nearly all on metals, r²SCAN+rVV10's median error is 26% (0.53 eV; always guessing the measured median gives 15%), and it binds too strongly in 21. That misses our mark of 10%.", "A harder search from other starts, begun on another potential, was made for 10 random cases of this sort. It changed 1 of 8 barriers by over 0.03 eV (+0.03 eV), and 1 more had a value in only one of the searches. Rearranged structures are only met by chance, and it met one over 0.1 eV below the usual search's lowest in none of those cases. In one its lowest site was 0.4 eV (15%) higher.", "In 5 random cases on sheets, a wider cell changed barriers by a mean of 0.01 eV (2% of their mean size) and at most 0.02 eV, and adsorption energies by a mean of 0.03 eV (1% of their mean size) and at most 0.08 eV. In 1 case the larger cell gave no barrier."], "meanings": "An adsorption energy is from the clean slab and the free atom, and is negative where the atom binds. A barrier for hopping is the highest saddle on the lowest route that was found from the adatom's lowest site to a copy of it, less that site's energy. A structure counts as rearranged, and not as a site, if an atom of the slab has left its place, or if the adatom lies over 2 Å below where it would touch the slab from above (by covalent radii).", "doubts": ["Some of these results are doubtful; see the notes after them."], "energies_eV": {"barrier for hopping, in the easiest direction": {"r²SCAN+rVV10": 0.823, "rev-vdW-DF2": 0.786, "PBEsol": 0.887, "HSE06": 0.826}, "adsorption energy": {"r²SCAN+rVV10": -4.856, "rev-vdW-DF2": -5.033, "PBEsol": -5.848, "HSE06+D3(BJ)": -4.782}}, "agreement_between_methods": ["The barrier for hopping spans 0.101 eV among these 4 methods, or 12% of their mean size.", "The adsorption energy spans 1.066 eV among these 4 methods, or 21% of their mean size.", "They agree on the sign of each energy that more than one of them gives."], "second_code": "r²SCAN+rVV10 single points in VASP, on our DFT code's structures in that functional, at 600 eV and with its own PAW datasets, put the barrier for hopping in the easiest direction at 0.839 eV. That is +0.016 eV (+2%) from our DFT code's, and VASP's largest force on a free atom is 0.04 eV/Å.", "rates_per_second": {"about": "At 25, 100, 250 and 400 °C, for crossing one copy of that saddle from the site that its barrier counts from, by transition-state theory with no tunnelling or recrossing. Every method takes r²SCAN+rVV10's prefactors, which treat the adatom alone, on a held slab, as a quantum harmonic oscillator. The prefactors haven't been checked against measurements, and an error of 0.1 eV in a barrier changes a rate 49-fold at 25 °C and 5.6-fold at 400 °C.", "hopping, in the easiest direction": {"prefactor": "3.7e12, 3.7e12, 3.7e12, 3.7e12 (from vibrations of 3.9, 4.4 and 4.5 THz at the site, and 4.0 and 5.3 THz across the saddle)", "r²SCAN+rVV10": "4.5e-2, 2.8e1, 4.3e4, 2.5e6", "rev-vdW-DF2": "1.9e-1, 8.9e1, 9.8e4, 4.8e6", "PBEsol": "3.7e-3, 3.8e0, 1.0e4, 8.4e5", "HSE06": "4.0e-2, 2.6e1, 4.0e4, 2.4e6", "fastest_over_slowest": "51, 23, 9.4, 5.7"}}, "routes_in_r²SCAN+rVV10": {"barrier for hopping, in the easiest direction": "Routes of this height span the whole plane. On the corrected potential one of them has 2 moves, of 2.1 and 2.1 Å, and advances by (-1.8, -3.1) Å."}, "sites_and_saddles_in_r²SCAN+rVV10": {"lowest site": {"place": "the site above a chalcogen of the lower plane", "nearest_neighbours_A": "3 S at 2.39, 2 Hf at 3.19, 1 Hf at 3.24", "height_over_the_clean_slab's_outermost_atom_A": 0.97, "most_displaced_atom_of_the_slab": "S, by 0.16 Å", "adatom's_Bader_charge_e": 1.49, "adatom's_Hirshfeld_moment_muB": 0.89, "cell's_moment_muB": 2.0, "highest_filled_and_lowest_empty_level_at_the_sampled_k_points_from_the_vacuum_eV": {"HSE06+D3(BJ)": [-4.85, -4.42]}, "atoms_around_the_adatom_A": "Hf 0.00 0.00 0.00; S 1.92 -1.11 -0.89; S -0.03 2.22 -0.89; S -1.94 -1.09 -0.89; Hf 1.79 1.05 -2.41; Hf -0.01 -2.08 -2.41; Hf -1.84 1.06 -2.44; S -0.01 0.00 -3.86"}, "saddle of the hop": {"energy_over_the_lowest_site_eV": 0.823, "nearest_neighbours_A": "1 S at 2.34, 1 S at 2.41, 1 S at 2.66, 1 Hf at 2.87, 1 S at 3.04, 1 Hf at 3.24", "height_over_the_clean_slab's_outermost_atom_A": 0.62, "most_displaced_atom_of_the_slab": "S, by 0.92 Å, with its neighbours 1 Hf at 2.34, 1 Hf at 2.57, 1 Hf at 2.65 Å", "adatom's_Bader_charge_e": 1.42, "adatom's_Hirshfeld_moment_muB": 0.23, "cell's_moment_muB": 0.5, "highest_filled_and_lowest_empty_level_at_the_sampled_k_points_from_the_vacuum_eV": {"HSE06+D3(BJ)": [-4.6, -4.46]}, "adatom's_rough_share_of_the_motion_along_the_path": 0.7, "atoms_around_the_adatom_A": "Hf 0.00 0.00 0.00; S -1.46 1.83 -0.06; S 1.02 -1.97 -0.94; S 2.32 1.10 -0.68; Hf 0.92 0.16 -2.72; S -2.43 -1.77 -0.48; Hf -2.57 0.34 -1.94; Hf -0.93 -2.93 -2.28; S -1.10 -0.82 -3.75; Hf -0.98 3.52 -1.93"}, "other site 1": {"energy_over_the_lowest_site_eV": 0.441, "place": "the site above Hf", "nearest_neighbours_A": "3 S at 2.39, 1 Hf at 2.75", "height_over_the_clean_slab's_outermost_atom_A": 1.06, "most_displaced_atom_of_the_slab": "Hf, by 0.25 Å", "adatom's_Bader_charge_e": 1.51, "adatom's_Hirshfeld_moment_muB": 0.08, "cell's_moment_muB": 0.5, "atoms_around_the_adatom_A": "Hf 0.00 0.00 0.00; S 1.88 1.09 -1.01; S 0.00 -2.17 -1.01; S -1.88 1.09 -1.01; Hf 0.00 0.00 -2.75; S 3.61 -2.09 -1.05; S 0.00 4.17 -1.05; S -3.61 -2.09 -1.05"}}, "clean_surface": {"band_edges_on_a_Γ_centred_3x3_mesh_from_the_vacuum_eV": {"r²SCAN+rVV10": [-6.71, -5.08], "HSE06+D3(BJ)": [-7.02, -4.89]}, "the_same_at_the_k_points_of_the_adatom's_runs,_which_can_miss_the_edges": {"r²SCAN+rVV10": [-6.71, -5.08], "HSE06+D3(BJ)": [-7.02, -4.89]}}, "free_atom": {"moment_muB": {"r²SCAN+rVV10": 2.0, "rev-vdW-DF2": 2.0, "PBEsol": 2.0, "HSE06+D3(BJ)": 2.0}}, "notes_on_the_results": {"doubts": ["In r²SCAN+rVV10 the lowest site, saddle of the hop and other site 1 have partly filled or nearly touching levels, so the energy and moment there may depend on the cell and the k-mesh, and no polaron was sought.", "For the lowest site, the program warned in HSE06+D3(BJ) of lost charge order.", "In r²SCAN+rVV10 and HSE06+D3(BJ) the spin differs between a site and its saddle. The barrier assumes that it changes freely, and a crossing of the two states elsewhere on the path could lie higher."]}, "run_times": ["r²SCAN+rVV10 scan of a sheet's lattice constant in our DFT code (3 atoms): 15 s on 8 vCPUs (AMD EPYC).", "r²SCAN+rVV10 relaxation of a clean slab in our DFT code (48 atoms): 100 s on 16 vCPUs (AMD EPYC).", "search for sites and paths on the learned potential PET-MAD-S v1.6.0 (49 atoms): 95 s on 8 vCPUs (AMD EPYC).", "r²SCAN+rVV10 single points that steer the search in our DFT code, 4 runs (49 atoms): 11 to 18 s each on one H100.", "search for sites and paths on the learned potential PET-OMat-S v1.0.0, corrected to the DFT points so far, 2 runs (49 atoms): 155 to 245 s each on 8 vCPUs (AMD EPYC, Intel Xeon).", "r²SCAN+rVV10 points that settle a minimum, and its search for lower states, in our DFT code, 2 runs (49 atoms): 50 to 84 s each on one H100.", "r²SCAN+rVV10 points that settle a saddle, and its search for lower states, in our DFT code (49 atoms): 47 s on one H100.", "r²SCAN+rVV10 single point of a clean slab, with the search for lower states, in our DFT code (48 atoms): 96 s on 16 vCPUs (AMD EPYC).", "r²SCAN+rVV10 states of a free atom in our DFT code (1 atoms): 61 s on 8 vCPUs (AMD EPYC).", "r²SCAN+rVV10 single point of a clean slab, for its band edges, in our DFT code (48 atoms): 9 s on one H200.", "r²SCAN+rVV10 single points for the adatom's vibrations in our DFT code, 2 runs (49 atoms): 22 to 26 s each on one H100.", "rev-vdW-DF2 scan of a sheet's lattice constant in our DFT code (3 atoms): 22 s on 8 vCPUs (AMD EPYC).", "rev-vdW-DF2 relaxation of a clean slab in our DFT code, 2 runs (48 atoms): 21 to 74 s each on 16 vCPUs (AMD EPYC).", "rev-vdW-DF2 single point of a clean slab, with the search for lower states, in our DFT code (48 atoms): 48 s on 16 vCPUs (AMD EPYC).", "rev-vdW-DF2 states of a free atom in our DFT code (1 atoms): 70 s on 8 vCPUs (Intel Xeon).", "rev-vdW-DF2 points that settle a minimum, and its search for lower states, in our DFT code (49 atoms): 41 s on one H100.", "rev-vdW-DF2 points that settle a saddle, and its search for lower states, in our DFT code (49 atoms): 66 s on one H100.", "PBEsol scan of a sheet's lattice constant in our DFT code (3 atoms): 12 s on 8 vCPUs (AMD EPYC).", "PBEsol relaxation of a clean slab in our DFT code, 2 runs (48 atoms): 11 to 49 s each on 16 vCPUs (AMD EPYC).", "PBEsol single point of a clean slab, with the search for lower states, in our DFT code (48 atoms): 43 s on 16 vCPUs (AMD EPYC).", "PBEsol states of a free atom in our DFT code (1 atoms): 22 s on 8 vCPUs (AMD EPYC).", "PBEsol points that settle a minimum, and its search for lower states, in our DFT code (49 atoms): 28 s on one H100.", "PBEsol points that settle a saddle, and its search for lower states, in our DFT code (49 atoms): 29 s on one H100.", "HSE06+D3(BJ) single point of a clean slab, with the search for lower states, in our DFT code (48 atoms): 32 s on one H200.", "HSE06+D3(BJ) states of a free atom in our DFT code (1 atoms): 47 s on 8 vCPUs (AMD EPYC 9755).", "HSE06+D3(BJ) single point of a clean slab, for its band edges, in our DFT code (48 atoms): 13 s on one H200.", "HSE06+D3(BJ) single points, with the search for lower states, in our DFT code (49 atoms): 114 s on one H100."]}